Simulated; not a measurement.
{"formula": "Y2Hf2N3", "space_group": "C2/m", "property": "surface energy and work function", "of": {"face": "(0 0 1)", "termination": "Hf, with N at 0.47 Å beneath it as cut"}, "method": {"name": "r²SCAN on a slab", "program": "dft", "known_error": "In our r²SCAN tests, work functions were 0.2 eV too low on average and up to 0.7 (37 faces of 16 crystals), and five elements' mean surface energies within 21% of measurement; compounds' are untested."}, "notes": ["The surface stress is rough: in our test on one face of a metal, it went from 0.8 to 1.9 N/m with the mesh and the thickness.", "The cut breaks 20.7 Y–Hf (3.38 Å), 10.3 Hf–Hf (3.12 Å) and 10.3 Hf–N (2.24 Å) bonds per nm², for the two new faces together.", "The slab is bare and stoichiometric. A learned potential (PET-OMat) chose its cut and starting positions, from which r²SCAN relaxed it. A reconstruction may have been missed, and no other thickness was tried.", "The values leave out spin–orbit coupling."], "structure": {"cell": {"a": 11.476, "b": 3.37, "c": 5.707, "beta": 106.08}, "sites": [["Y", "4i", 0.3819, 0, 0.1521], ["Hf", "4i", 0.1407, 0, 0.348], ["N", "2a", 0, 0, 0], ["N", "4i", 0.2521, 0, 0.7378]], "relaxed_in": "r²SCAN", "starting_structure": "a calculated one from the Alexandria database", "slab": {"atoms": 21, "thickness_A": 16.5, "surface_cell": {"a": 3.37, "b": 5.98, "gamma": 73.6}}}, "values": {"surface_energy_J_per_m2": 1.8, "work_function_eV": 3.74, "tensile_surface_stress_averaged_over_directions_N_per_m": 1.1, "outer_atoms_move_out_from_slab_middle_A": {"Hf": -0.11}}, "ground_state": {"method": "r²SCAN", "program": "dft", "energy_above_hull_meV_per_atom": 45, "magnetic_order": "none"}, "run_times": {"this_property": ["The learned potential PET-OMat, first guess at the structure, which DFT may not use (7 atoms): 8 s on 4 vCPUs (Intel Xeon).", "The learned potential PET-OMat, screening and relaxations of candidate slabs, 3 runs (at most 112 atoms): from 29 s (1 face) to 97 s (16 faces) on 16 vCPUs, summing to 3.1 min.", "r²SCAN relaxation in a fixed cell (35 atoms, 36 k-points, cell with vacuum, 6 steps): 57 s on 16 vCPUs (AMD EPYC).", "r²SCAN single point (35 atoms, 72 k-points, cell with vacuum): 55 s on 16 vCPUs (AMD EPYC).", "r²SCAN single point, 2 runs (7 atoms): 40 s (1,944 k-points) and 3.0 min (2,040 k-points) on 4 vCPUs.", "r²SCAN relaxation in a fixed cell, 4 runs (cell with vacuum): from 43 s (21 atoms, 121 k-points, 6 steps) to 2.4 min (42 atoms, 42 k-points, 6 steps) on 16 vCPUs (AMD EPYC), summing to 5.8 min.", "r²SCAN single point, 7 runs: from 29 s (7 atoms, 2,040 k-points) to 2.5 min (42 atoms, 90 k-points, cell with vacuum) on 16 vCPUs (AMD EPYC), summing to 7.3 min.", "Together these used 5.1 vCPU-hours.", "These runs were for 5 cuts of its faces together."]}}